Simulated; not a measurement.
{"formula": "V2GeN", "space_group": "P6_3/mmc", "property": "magnetocrystalline anisotropy and orbital moments", "method": {"name": "r²SCAN with spin–orbit coupling, in the projected form, by second variation, summed by tetrahedra", "program": "dft", "known_error": "On 20 ferromagnetic metals in our tests, given their measured structures and orders, it had the measured easy direction for 16 and the anisotropy constant within a factor of two for 10, but another order can reverse its sign. r²SCAN has no unique form for spins that can tilt. On 60 random magnets with small cells, in the DFT code but with smearing, older PAW data and coarser k-meshes, the spin–orbit part in its multicollinear form, which we trust less, differed from the projected form's by a median of 21%, and had the other sign for 6. In the projected form, second variation came within 10% of self-consistent runs for 56 of the 58 of those that had both."}, "notes": ["In the calculated order, spins are opposed in all of the V–V pairs at 2.71 Å and in none at 3.00 Å. The real crystal's pattern can be another.", "The anisotropy is for 0 K, and includes the dipolar energy. We haven't tested the orbital moments against measurements.", "The remaining notes are on the crystal's structure and ground state.", "r²SCAN can give a metal moments that are too large, or that the real one lacks, and can choose the wrong order."], "values": {"anisotropy_constant_MJ_per_m3": -0.016, "anisotropy_energy_meV_per_magnetic_atom": -0.0024, "easy_plane_at_right_angles_to": "c", "direction_is_clear_of_the_k_point_error": false, "orbital_moments_μB": {"spins along c": {"V": -0.011}, "spins along a": {"V": -0.01}}}, "structure": {"cell": {"a": 3.001, "c": 12.208}, "sites": [["V", "4f", "1/3", "2/3", 0.5852], ["Ge", "2c", "1/3", "2/3", 0.25], ["N", "2a", 0, 0, 0]], "relaxed_in": "r²SCAN", "starting_structure": "a calculated one, made by putting other elements into a structure from the Materials Project or the Crystallography Open Database and relaxing it with the learned potential PET-OMat"}, "ground_state": {"method": "r²SCAN", "program": "dft", "energy_above_hull_meV_per_atom": 48, "magnetic_order": "antiferromagnetic"}, "notes_on_the_results": {"notes": ["Spin–orbit coupling is added to the collinear state by second variation. In r²SCAN the spin moments within atomic spheres are V ±1.02, Ge ±0.04 μB.", "The spins come out lying in the plane at right angles to c. Along c they cost 0.0024 meV per magnetic atom more, so K = −0.016 MJ/m³, to within about 0.041 from the k-points and how they are summed. K is too near its error, so which direction is easier isn't settled.", "In meV per magnetic atom, the energy along a less that along c is made of +0.0237 from spin–orbit coupling in second variation with smearing, −0.0003 from removing the smearing and −0.0257 from the dipolar fields between the atoms (without a sample's shape). Half the change in each element's spin–orbit energy is V +0.0212, Ge +0.0026, N +0.0003. That splits what two elements cause together equally between them, and would add up to the first part if second order were exact.", "Orbital moments are means over a site's atoms, projected on orthogonalised (Löwdin) atomic orbitals, in second variation, and positive where parallel to the atom's spin.", "The dipolar part is summed over the spin density of the run without spin–orbit coupling. It leaves out each atom's field on itself, taking an atom to be all the points that lie nearest to it. With touching spheres as the atoms, it would be −0.0239 meV per magnetic atom, in place of −0.0257.", "In its projected form, r²SCAN sees the spin density only along the direction that is being tested, so a tilt of the spins away from that direction has no exchange field.", "The finest k-mesh has 3,456 points. The directions' energies are summed on it by tetrahedra, which have no smearing but converge more slowly with the k-mesh. The density, the spin and orbital moments and the elements' shares have a Gaussian smearing of 0.1 eV. The PAW data and the cutoff, of 561 eV, are the defaults of the DFT code."]}, "run_times": {"this_property": ["r²SCAN single point (8 atoms, 432 k-points, spin-polarised): 17 s on 4 vCPUs (Intel Xeon).", "NumPy and SciPy, dipolar sum over the spin density: 4 s on 4 vCPUs (Intel Xeon).", "r²SCAN single point with force-theorem magnetic anisotropy, continued from the converged state (8 atoms, 432 k-points, 3,456-point k-mesh for the non-self-consistent bands, spin-polarised): 3.0 min on 4 vCPUs (Intel Xeon).", "Together these used 13 vCPU-minutes."]}}